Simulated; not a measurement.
{"formula": "Y2NiRh4P3", "space_group": "P-4m2", "property": "magnetic moments under pressure", "method": {"name": "r²SCAN, from cells of slightly less and more volume with the shape and atoms relaxed, at 0 K", "program": "dft", "known_error": "In our tests of r²SCAN on three strongly magnetic metals, the net moment's fall with pressure was within 12% of the measured one in two of them, but three times too small in YFe₂, and in 29 crystals whose d ln m/d ln V was 1 or more, another meta-GGA found no magnetic order in half, and typically differed by a factor of two in the rest."}, "notes": ["The remaining notes are on the crystal's structure and ground state.", "r²SCAN can give a metal moments that are too large, or that the real one lacks, and can choose the wrong order."], "caution": "The crystal's structure or ground state is in some doubt; see the notes after the results.", "values": {"log_moment_slope_with_log_volume": 3.67, "hydrostatic_bulk_modulus_GPa": 179}, "structure": {"cell": {"a": 4.03, "c": 9.691}, "sites": [["Y", "2g", 0, 0.5, 0.2423], ["Ni", "1a", 0, 0, 0], ["Rh", "1c", 0.5, 0.5, 0.5], ["Rh", "1d", 0, 0, 0.5], ["Rh", "2g", 0, 0.5, 0.8714], ["P", "1b", 0.5, 0.5, 0], ["P", "2g", 0, 0.5, 0.6384]], "relaxed_in": "r²SCAN", "starting_structure": "a calculated one from the Alexandria database"}, "ground_state": {"method": "r²SCAN", "program": "dft", "energy_above_hull_meV_per_atom": 63, "magnetic_order": "ferromagnetic", "kind_of_order_is_decided_in_this_method": false}, "notes_on_the_results": {"notes": ["With 2% less and more volume (steps of 0.02 in ln V), and the shape and atoms relaxed, in the same magnetic order, the pressure changes by +3.74 and −3.41 GPa, which is a bulk modulus of 179 GPa. Each 1% of volume changes a by 0.38% and c by 0.25%.", "The integral of the spin density's size, which is 0.10 μB per atom, changes by −7.35% when squeezed and by +7.31% when stretched, so d ln m/d ln V is 3.67. The net moment changes by −0.029 and +0.026 μB per formula unit.", "The remaining notes are on the crystal's structure and ground state.", "The magnetic order is undecided, since the lowest states are too close to rank with confidence."]}, "run_times": {"this_property": ["r²SCAN relaxation in a fixed cell, 5 runs (10 atoms, 576 k-points, spin-polarised): from 30 s (3 steps) to 85 s (4 steps) on 16 vCPUs, summing to 4.4 min."]}}